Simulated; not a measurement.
{"formula": "Mg4MnPt15", "space_group": "P4/mmm", "property": "electric field gradients and quadrupole couplings", "method": {"name": "r²SCAN", "program": "dft", "known_error": "These runs use the DFT code's usual PAW data, as the ground state did."}, "notes": ["The gradients are for atoms at rest. Vzz is the tensor's principal value of largest size. A coupling is the size of eQVzz/h, for the isotope's tabulated quadrupole moment Q (Stone, IAEA, INDC(NDS)-0833, 2021). A site's number counts its element's sites in the structure's order.", "Spin–orbit coupling is left out, which can move the gradients at and beside Pt. In our tests it moved some heavy elements' by next to nothing, and Bi's in Bi₂Se₃ by over half.", "The gradients are those of the magnetic state, whose order, uneven filling of the orbitals or slight distortion can give a site a gradient or an asymmetry that the structure's symmetry forbids. Where it makes a site's atoms differ, the largest is given. An NQR line leaves out the hyperfine field of that order, which would split it.", "The remaining notes are on the crystal's structure and ground state.", "r²SCAN can give a metal moments that are too large, or that the real one lacks, and can choose the wrong order."], "caution": "Some of these results are doubtful; see the notes after them.", "structure": {"cell": {"a": 3.923, "c": 19.632}, "sites": [["Mg", "2g", 0, 0, 0.1998], ["Mg", "2g", 0, 0, 0.3999], ["Mn", "1a", 0, 0, 0], ["Pt", "1c", 0.5, 0.5, 0], ["Pt", "2e", 0, 0.5, 0.5], ["Pt", "2h", 0.5, 0.5, 0.1993], ["Pt", "2h", 0.5, 0.5, 0.3997], ["Pt", "4i", 0, 0.5, 0.0988], ["Pt", "4i", 0, 0.5, 0.2997]], "relaxed_in": "r²SCAN", "starting_structure": "a calculated one from the Alexandria database"}, "values": {"sites": {"Mg1": {"Vzz_1e21_V_per_m2": 0.01}, "Mg2": {"Vzz_1e21_V_per_m2": 0.01}, "Mn": {"Vzz_1e21_V_per_m2": -0.36, "asymmetry": 0.0, "isotope": "55Mn", "quadrupole_coupling_size_MHz": 2.86, "highest_NQR_line_MHz": 0.858}, "Pt1": {"Vzz_1e21_V_per_m2": -5.34, "asymmetry": 0.0, "Vzz_axis": "along c"}, "Pt2": {"Vzz_1e21_V_per_m2": -6.82, "asymmetry": 0.13, "Vzz_axis": "at right angles to c"}, "Pt3": {"Vzz_1e21_V_per_m2": -6.95, "asymmetry": 0.0, "Vzz_axis": "along c"}, "Pt4": {"Vzz_1e21_V_per_m2": -7.17, "asymmetry": 0.0, "Vzz_axis": "along c"}, "Pt5": {"Vzz_1e21_V_per_m2": -5.95, "asymmetry": 0.08, "Vzz_axis": "at right angles to c"}, "Pt6": {"Vzz_1e21_V_per_m2": -6.98, "asymmetry": 0.04, "Vzz_axis": "at right angles to c"}}}, "ground_state": {"method": "r²SCAN", "program": "dft", "energy_above_hull_meV_per_atom": 0, "magnetic_order": "antiferromagnetic", "kind_of_order_is_decided_in_this_method": false}, "notes_on_the_results": {"notes": ["At Pt2, a coarser mesh of k-points changes the gradient by 5%.", "At Pt6, a coarser mesh of k-points changes the gradient by 5%.", "By Löwdin's projections in the DFT code, Pt3's d orbitals hold 9.10 electrons, and dxy + dx²−y² − (dxz + dyz)/2 − dz² is +0.14, with z along the axis of Vzz; Pt4's d orbitals hold 9.09 electrons, and dxy + dx²−y² − (dxz + dyz)/2 − dz² is +0.14, with z along the axis of Vzz; Pt6's d orbitals hold 9.09 electrons, and dxy + dx²−y² − (dxz + dyz)/2 − dz² is +0.14, with z along the axis of Vzz. These counts move charge from anions to cations, so they compare only between sites with like neighbours, and to about 0.03 electron. A positive imbalance makes Vzz more positive, but uneven p orbitals, which aren't counted, often outweigh it.", "The gradient at Pt1, Pt2, Pt3, Pt4, Pt5 and Pt6 is what is left of large parts that cancel.", "At Mg1, Mg2 and Mn, a coarser mesh of k-points may change the gradient by up to a quarter, or by 0.04 × 10²¹ V/m² where it is small.", "We haven't compared a gradient at Pt1, Pt2, Pt3, Pt4, Pt5 and Pt6 with measurement, so the known error doesn't cover it.", "At Mg1 the asymmetry comes out as 0.00, and 25Mg's coupling and highest NQR line as 0.055 and 0.017 MHz. Only Vzz is given as a value, and it shows only that the gradient is near zero, since in a metal so small a one may be mostly the k-mesh's noise.", "At Mg2 the asymmetry comes out as 0.00, and 25Mg's coupling and highest NQR line as 0.059 and 0.018 MHz. Only Vzz is given as a value, and it shows only that the gradient is near zero, since in a metal so small a one may be mostly the k-mesh's noise.", "The remaining notes are on the crystal's structure and ground state.", "The magnetic order is undecided, since the lowest states are too close to rank with confidence."]}, "run_times": {"this_property": ["r²SCAN single point with electric field gradients (40 atoms, 196 k-points, spin-polarised): 4.0 min on 16 vCPUs (Intel Xeon).", "r²SCAN single point with electric field gradients on a coarser k-mesh as a check (40 atoms, 128 k-points, spin-polarised): 2.4 min on 16 vCPUs (Intel Xeon).", "r²SCAN single point (40 atoms, 392 k-points, spin-polarised): 20 min on 16 vCPUs (Intel Xeon).", "Together these used 7.1 vCPU-hours."]}}